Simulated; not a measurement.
{"formula": "HfOSe", "space_group": "P2_13", "property": "infrared spectrum", "method": {"name": "r²SCAN, from the harmonic vibrations at Γ and the Born charges", "program": "dft", "known_error": "In our tests of r²SCAN on 200 measured infrared and Raman lines of 41 crystals, half of the frequencies were within 1.6% and nine in ten within 7%, soft ones worst, but no intensity was compared with a measurement."}, "notes": ["By symmetry, the optical modes are 3A + 3E, seen in Raman spectra alone; and 8T, seen in both Raman and infrared spectra.", "Only a few kinds of bond are examined in naming a mode's motion, so it may also stretch others.", "The lines are at their harmonic, transverse frequencies. Stability away from Γ wasn't calculated. Intensities are areas, averaged over directions and for a mole of the formula as it's written. A relative one has the largest as 100, and is null where symmetry forbids the line. Only the main shares of the kinetic energy are given.", "The values leave out spin–orbit coupling.", "The remaining notes are on the crystal's structure and ground state.", "The gap in r²SCAN is typically 20 to 30% too narrow, by our tests.", "With spin–orbit coupling a gap in r²SCAN is usually too narrow, so it needn't be nearer the real one than the gap without."], "values": {"infrared_active_lines": 8, "strongest_line_cm-1": 470, "its_intensity_km_per_mol": 1669, "total_intensity_km_per_mol": 2547, "highest_polar_longitudinal_frequency_cm-1": 578, "lines": [{"frequency_cm-1": 104, "symmetry": "E", "relative_intensity": null, "raman_active": true, "kinetic_energy": "Hf 97%"}, {"frequency_cm-1": 117, "symmetry": "A", "relative_intensity": null, "raman_active": true, "kinetic_energy": "Hf 84%"}, {"frequency_cm-1": 121, "symmetry": "T", "relative_intensity": 2, "raman_active": true, "kinetic_energy": "Hf 85%"}, {"frequency_cm-1": 161, "symmetry": "E", "relative_intensity": null, "raman_active": true, "kinetic_energy": "Se 98%"}, {"frequency_cm-1": 165, "symmetry": "T", "relative_intensity": 10, "raman_active": true, "kinetic_energy": "Se 78%, Hf 19%"}, {"frequency_cm-1": 172, "symmetry": "T", "relative_intensity": 0, "raman_active": true, "kinetic_energy": "Se 84%"}, {"frequency_cm-1": 185, "symmetry": "T", "relative_intensity": 8, "raman_active": true, "kinetic_energy": "Hf 72%, Se 27%"}, {"frequency_cm-1": 196, "symmetry": "A", "relative_intensity": null, "raman_active": true, "kinetic_energy": "Se 84%, Hf 15%"}, {"frequency_cm-1": 206, "symmetry": "T", "relative_intensity": 11, "raman_active": true, "kinetic_energy": "Se 52%, Hf 44%"}, {"frequency_cm-1": 298, "symmetry": "A", "relative_intensity": null, "raman_active": true, "kinetic_energy": "O 98%"}, {"frequency_cm-1": 327, "symmetry": "T", "relative_intensity": 6, "raman_active": true, "kinetic_energy": "O 85%"}, {"frequency_cm-1": 460, "symmetry": "E", "relative_intensity": null, "raman_active": true, "kinetic_energy": "O 96%", "motion": "stretches Hf–O"}, {"frequency_cm-1": 470, "symmetry": "T", "relative_intensity": 100, "raman_active": true, "kinetic_energy": "O 96%", "motion": "stretches Hf–O"}, {"frequency_cm-1": 537, "symmetry": "T", "relative_intensity": 14, "raman_active": true, "kinetic_energy": "O 97%", "motion": "stretches Hf–O"}]}, "structure": {"cell": {"a": 5.806}, "sites": [["Hf", "4a", 0.3269, 0.3269, 0.3269], ["O", "4a", 0.9002, 0.9002, 0.9002], ["Se", "4a", 0.5902, 0.5902, 0.5902]], "relaxed_in": "r²SCAN", "starting_structure": "a calculated one from the Alexandria database"}, "ground_state": {"method": "r²SCAN", "program": "dft", "energy_above_hull_meV_per_atom": 65, "magnetic_order": "none"}, "notes_on_the_results": {"notes": ["The Born charges, as means over directions and each element's atoms, are 5.14 for Hf, −3.16 for O and −1.98 for Se. A line's dipole needn't follow from the mean Born charges, since their principal values run from −3.78 to −1.93 for O. A flat surface's strongest phonon polariton, at which the permittivity is −1, lies at 569 cm⁻¹, and most of its motion is that of lines of higher frequency than the one at 470 cm⁻¹."]}, "run_times": {"this_property": ["r²SCAN DFPT Γ-point phonons, permittivity and Born charges with their ground state (12 atoms, 54 k-points, further k-points of its own for the field's response): 50 s on 16 vCPUs (Intel Xeon)."]}}